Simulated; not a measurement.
{"formula": "Cs2Pd2UTe4", "space_group": "C2/m", "property": "orbital make-up of the electronic states", "method": {"name": "r²SCAN+rVV10, with Löwdin's projections of the states", "program": "our DFT code", "known_error": "In our tests on 61 crystals, our DFT code and VASP agreed within 0.05 eV on a centre and 1 point on a share nine times in ten, but another choice of orbitals often changes a share by 10 to 60% of itself, and typically moves a centre by 0.1 eV, or by 0.3 for an early metal's d and 0.7 for a metal's p."}, "notes": ["Our DFT code projects the states on free atoms' orbitals, made orthogonal by Löwdin's method, and our own script averages over energy, so counts and shares are approximate.", "A shell's centre is the mean energy of the middle 80% of its filled states, over all its element's atoms, and its marks are the means around their 10% and 90% points. Its count includes its share of the bonds, so a formally empty shell has one too.", "Energies are from the Fermi level, and states are counted down to −12 eV, or −17 for Cs 5p, U 6d, Te 5s and Te 5p. A shell may have gaps between its marks, so its centre is a mean and needn't be a level. Weight in a distant band can pull a mark far out, and the centre too.", "In reality the 5f states of U are much changed by spin–orbit coupling and by correlation, which are left out, so their figures are only a rough guide.", "Densities of states are of both spins, and are converged to about 5%, except beside narrow peaks and in dips. Those at the Fermi level are averaged over about 0.1 eV, so beside a steep edge they take in its tail.", "The empty d shell of Cs isn't projected on, though those of Ca, Sr and Ba are. So the other atoms' figures take in part of that weight, and can read up to about a fifth higher than they would beside one of those three.", "The rest of the states lies in shells that aren't named, such as most elements' outer s, or in no orbital, as between the atoms. Most metals' empty p shells aren't projected on, so their neighbours' counts and shares take in part of that weight.", "The d shell of U is wide enough to take in part of the neighbours' states, so its weight in the filled states and at the Fermi level can be too high.", "These states are calculated without spin–orbit coupling, which would split Cs 5p and Te 5p.", "The remaining notes are on the crystal's structure and ground state.", "A partly filled 5f shell has several states in r²SCAN, and a calculation can end in one that is up to 0.1 eV per atom above the lowest, with another gap and another ranking of the magnetic orders. In our tests, r²SCAN's volumes for metals with moments on uranium ran from 4% too small to 7% too large.", "DFT can miss strong correlation in the 5f bands of uranium, so the real states at the Fermi level may be quite different.", "r²SCAN+rVV10 can give a metal moments that are too large, or that the real one lacks, and can choose the wrong order."], "caution": "The crystal's structure or ground state is in some doubt; see the notes after the results.", "values": {"filled_shells": {"Cs 5p": {"electrons_per_atom": 6.0, "centre_eV": -9.37, "lower_mark_eV": -9.8, "upper_mark_eV": -9.2}, "Pd 4d": {"electrons_per_atom": 9.4, "centre_eV": -2.61, "lower_mark_eV": -4.2, "upper_mark_eV": -0.8}, "U 6d": {"electrons_per_atom": 2.7, "centre_eV": null, "lower_mark_eV": null, "upper_mark_eV": -0.9}, "U 5f": {"electrons_per_atom": 2.9, "centre_eV": -0.84, "lower_mark_eV": -2.2, "upper_mark_eV": -0.3}, "Te 5s": {"electrons_per_atom": 1.7, "centre_eV": -11.23, "lower_mark_eV": -11.8, "upper_mark_eV": -8.4}, "Te 5p": {"electrons_per_atom": 4.5, "centre_eV": -2.75, "lower_mark_eV": -4.4, "upper_mark_eV": -0.7}}, "states_at_the_fermi_level_per_eV_per_atom": 0.35, "mean_states_per_eV_per_atom_in_ranges_from_the_fermi_level": {"−1.5 to 0 eV": 0.83, "−0.3 to 0 eV": 0.47, "0 to 0.3 eV": 0.23, "0 to 1.5 eV": 0.57}, "shares_at_the_fermi_level_percent": {"Te 5p": 41, "Pd 4d": 30, "U 5f": 17, "U 6d": 6, "Te 5s": 1, "the rest": 6}, "states_at_the_fermi_level_per_eV_per_atom_of_its_element": {"Pd 4d": 0.47, "U 6d": 0.17, "U 5f": 0.52, "Te 5s": 0.008, "Te 5p": 0.32}}, "structure": {"cell": {"a": 15.635, "b": 4.312, "c": 9.086, "beta": 106.52}, "sites": [["Cs", "4i", 0.1368, 0, 0.5596], ["Pd", "4i", 0.322, 0, 0.0119], ["U", "2a", 0, 0, 0], ["Te", "4i", 0.1975, 0, 0.1678], ["Te", "4i", 0.484, 0, 0.2316]], "relaxed_in": "r²SCAN+rVV10", "starting_structure": "a calculated one from the Alexandria database"}, "ground_state": {"method": "r²SCAN+rVV10", "program": "our DFT code", "energy_above_hull_meV_per_atom": 28, "magnetic_order": "antiferromagnetic"}, "notes_on_the_results": {"notes": ["Part of U 6d lies far down, among the s bands, which pull its lower mark down to −10.4 eV, and can pull its centre too, which comes out at −3.38 eV, so neither is given as a value.", "Within 1.5 eV of the Fermi level the density of states, per eV and atom and averaged over about 0.1 eV, is highest (1.78) at the upper end of that range. Within 1.5 eV of the Fermi level it is lowest (0.19) at +0.15 eV.", "The remaining notes are on the crystal's structure and ground state.", "The ground state's moments on uranium are the spins alone, without the orbital moments that spin–orbit coupling brings. The real moments on uranium, and their order, may be quite different, and in many such metals they vanish."]}, "run_times": {"this_property": ["Our DFT code, r²SCAN+rVV10 single point with density of states, 2 runs (18 atoms, 600-point k-mesh for the density of states, spin-polarised): 4.2 min (312 k-points) and 5.8 min (96 k-points) on 16 vCPUs."]}}